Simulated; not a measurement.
{"formula": "La4PtTe2S", "space_group": "P2/m", "property": "electric field gradients and quadrupole couplings", "method": {"name": "r²SCAN+rVV10", "program": "dft", "known_error": "In our tests on 74 crystals, 83 quadrupole couplings of various elements lay typically 10% from the measured ones, and within 25% four times in five, though small ones can be far off."}, "notes": ["The gradients are for atoms at rest. Vzz is the tensor's principal value of largest size. A coupling is the size of eQVzz/h, for the isotope's tabulated quadrupole moment Q (Stone, IAEA, INDC(NDS)-0833, 2021). A site's number counts its element's sites in the structure's order.", "Spin–orbit coupling is left out, which can move the gradients at and beside Pt and Te. In our tests it moved some heavy elements' by next to nothing, and Bi's in Bi₂Se₃ by over half."], "caution": "Some of these results are doubtful; see the notes after them.", "values": {"sites": {"La1": {"Vzz_1e21_V_per_m2": -4.64, "asymmetry": 0.2, "Vzz_axis": "along its bonds to Pt and Te", "isotope": "139La", "quadrupole_coupling_size_MHz": 23.1, "highest_NQR_line_MHz": 4.93}, "La2": {"Vzz_1e21_V_per_m2": 1.61, "asymmetry": 0.75, "Vzz_axis": "along b", "isotope": "139La", "quadrupole_coupling_size_MHz": 8.03, "highest_NQR_line_MHz": 1.62}, "Pt": {"Vzz_1e21_V_per_m2": null}, "Te1": {"Vzz_1e21_V_per_m2": -2.44, "asymmetry": 0.43}, "Te2": {"Vzz_1e21_V_per_m2": 4.17, "asymmetry": 0.17}, "S": {"Vzz_1e21_V_per_m2": 0.67, "asymmetry": 0.42, "isotope": "33S", "quadrupole_coupling_size_MHz": 1.12, "highest_NQR_line_MHz": 0.578}}}, "structure": {"cell": {"a": 7.65, "b": 4.271, "c": 7.863, "beta": 109.51}, "sites": [["La", "2m", 0.266, 0, 0.775], ["La", "2n", 0.2277, 0.5, 0.213], ["Pt", "1a", 0, 0, 0], ["Te", "1f", 0, 0.5, 0.5], ["Te", "1g", 0.5, 0, 0.5], ["S", "1e", 0.5, 0.5, 0]], "relaxed_in": "r²SCAN+rVV10", "starting_structure": "a calculated one from the Alexandria database"}, "ground_state": {"method": "r²SCAN+rVV10", "program": "dft", "energy_above_hull_meV_per_atom": 29, "magnetic_order": "none"}, "notes_on_the_results": {"notes": ["In 10²¹ V/m², Vzz comes out as −44.3 (asymmetry 0.22) at Pt. That isn't given as a value, since it's what is left of large parts that cancel, on which our codes have disagreed.", "At Te1, Te2 and S, a coarser mesh of k-points may change the gradient by up to a quarter, or by 0.04 × 10²¹ V/m² where it is small."]}, "run_times": {"this_property": ["r²SCAN+rVV10 single point with electric field gradients, 2 runs (8 atoms): 24 s (784 k-points) and 38 s (1,620 k-points) on 16 vCPUs (AMD EPYC)."]}}